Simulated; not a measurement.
{"formula": "Bi2TeSe2", "space_group": "R3m", "property": "piezoelectric response", "method": {"name": "r²SCAN+rVV10, from the Berry phases and stresses of strained cells, the Born charges and the vibrations at Γ, at 0 K, with the response to a field in r²SCAN", "program": "dft", "known_error": "In our tests of r²SCAN on three crystals like wurtzite, d₃₃ was 2 to 20% from the measured one, and a soft crystal's coefficients, or those whose electrons' and atoms' parts largely cancel, can be much further off."}, "notes": ["The coefficients are the independent ones of one domain, in Voigt's notation, with x along a and y in the plane of a and b. e is for a held strain, and d for a free crystal.", "The remaining notes are on the crystal's structure and ground state.", "The ground state's two gaps alone don't show whether spin–orbit coupling has inverted the bands.", "Without spin–orbit coupling, the gap in r²SCAN+rVV10 of a compound of Pb, Bi or Po can be far wider than the real one, as it is in PbTe and Bi₂Te₃.", "With spin–orbit coupling a gap in r²SCAN+rVV10 is usually too narrow, unless the bands are inverted, so it needn't be nearer the real one than the gap without."], "caution": "Some of these results are doubtful; see the notes after them.", "structure": {"cell": {"a": 4.223, "c": 30.063}, "sites": [["Bi", "3a", 0, 0, 0], ["Bi", "3a", 0, 0, 0.2074], ["Te", "3a", 0, 0, 0.3927], ["Se", "3a", 0, 0, 0.6028], ["Se", "3a", 0, 0, 0.8235]], "relaxed_in": "r²SCAN+rVV10", "starting_structure": "a calculated one from the Materials Project"}, "values": {"largest_longitudinal_e_C_per_m2": 0.46, "largest_longitudinal_d_pC_per_N": 14.4, "largest_shear_d_pC_per_N": 25.2, "size_of_hydrostatic_d_pC_per_N": 11.9, "largest_longitudinal_g_mV_m_per_N": 88.8, "largest_thickness_coupling_k2_percent": 3.6, "largest_shear_thickness_coupling_k2_percent": 1.2, "largest_clamped_film_e31f_C_per_m2": 0.47, "largest_harvesting_figure_GPa": 0.3, "e_C_per_m2": {"e15": -0.23, "e22": 0.23, "e31": -0.17, "e33": -0.44}, "d_pC_per_N": {"d15": -20.8, "d22": 7.1, "d31": 0.9, "d33": -13.8}, "elastic_constants_GPa": {"C11": 81.0, "C12": 22.4, "C13": 19.1, "C33": 34.5, "C44": 17.5, "C14": -9.1}}, "ground_state": {"method": "r²SCAN+rVV10", "program": "dft", "energy_above_hull_meV_per_atom": 1, "magnetic_order": "none"}, "notes_on_the_results": {"notes": ["The longitudinal e is largest in size along (x, y, z) = (0.00, −0.70, 0.71), at −0.46 C/m². Of that, −0.05 comes from the electrons with the atoms held, and −0.41 from the atoms' shifts.", "A plate's most nearly longitudinal thickness vibration has a coupling k² of up to 3.6%, with the plate's normal along c. Along it, the static permittivity with the cell held is 16.9, and the stiffness against stretching is 35 GPa. A shear thickness vibration's k² is up to 1.2%, with the normal along (x, y, z) = (0.00, 0.50, 0.86). Its motion is along (x, y, z) = (0.00, −0.60, 0.80), with an e of 0.24 C/m² in size and a stiffness at zero field of 16.8 GPa. The static permittivity along that normal is 33.7.", "In a film that its substrate holds in the plane, the transverse coefficient e₃₁,f, which is the charge on its faces for a stretch in the plane, is up to 0.47 C/m² in size, with the film's normal along (x, y, z) = (0.00, −1.00, 0.03). With that normal, e₃₁,f is +0.47 C/m² for a stretch along (x, y, z) = (1.00, 0.00, 0.00), against +0.09 for one across that. Of the +0.47, +0.17 comes from the electrons with the atoms held, and +0.30 from the atoms' shifts, to which the vibration at 75 cm⁻¹ (56% Se and 36% Bi, by kinetic energy) gives +0.29. The harvesting figure e₃₁,f²/ε is up to 0.3 GPa, with the normal along (x, y, z) = (0.00, −1.00, 0.08), where the film's relative permittivity is 83.3.", "In size, the largest longitudinal d is 14.4 pC/N, along (x, y, z) = (0.00, −0.70, 0.71). The largest voltage coefficient g of a plate with electrodes on its faces, which is d over the free crystal's permittivity, both along its normal, is 88.8 mV m/N, along c. The largest shear coefficient of any cut is 25.2 pC/N in size, with the field along a, and the shear in a plane that contains the field. The hydrostatic coefficient, which is the polarisation that an equal pressure on all sides gives, is 11.9 pC/N in size. For a field along the polar axis, in whichever sense gives the larger result, the least of the three principal strain coefficients is −0.9 pC/N.", "Spin–orbit coupling more than halves the gap in r²SCAN+rVV10, so these values, which leave it out, may be far off.", "The remaining notes are on the crystal's structure and ground state.", "Learned potentials relaxed some other structures of this formula and put them higher, and DFT didn't calculate them, so one may still be lower."]}, "run_times": {"this_property": ["r²SCAN+rVV10 finite-difference Γ-point phonons with their ground state (5 atoms, 338 k-points): 52 s on 16 vCPUs (AMD EPYC).", "r²SCAN DFPT permittivity and Born charges with their ground state (5 atoms, 338 k-points, further k-points of its own for the field's response): 55 s on 16 vCPUs (AMD EPYC).", "r²SCAN+rVV10 single point with Berry-phase polarisation (5 atoms, 11×11×11 k-mesh): 99 s on 4 vCPUs (AMD EPYC).", "r²SCAN+rVV10 single point with Berry-phase polarisation, 4 runs (5 atoms, 11×11×11 k-mesh): 57 to 86 s each on 16 vCPUs (AMD EPYC), summing to 4.8 min.", "Together these used 1.9 vCPU-hours."]}}